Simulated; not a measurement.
{"material": "ZnO with Cd on 8.33% of the cation sites, as a (0001) film at +3% biaxial strain", "series": ["ZnO with 4 X on cation sites, in a cell of 48 formula units, as a film at +3% strain: the element X changes", "ZnO with 4 Cd on cation sites, in a cell of 48 formula units, as a film: the strain changes", "ZnO with n Cd on cation sites, in a cell of 48 formula units, as a film at +3% strain: the number n changes"], "method": "Plane-wave PAW DFT in our DFT code, with static nuclei, in a neutral periodic cell of 48 formula units, Zn44Cd4O48. Structures were searched with the learned potential PET-MAD, which also proposed the steps, and relaxed on r²SCAN+rVV10's forces at the k-point (¼, ¼, ¼). Values in r²SCAN, PBEsol and LDA are each relaxed again in that functional, on its own lattice, and HSE06's are single points on the r²SCAN+rVV10 structures. Energies, gaps and charges are taken on four k-points that include Γ, after a search for lower electronic states, which also tries spin in the main method, and in the others if the gap is narrow. A gap is between the last filled and the first empty level there, a defect's included. The smooth cutoff is centred at 570 eV, or 510 eV in HSE06. The film is a bulk cell with no surfaces, whose plane is held at this strain from the same composition's stress-free wurtzite phase (positive is tensile). Its height is free. The cations are in one fixed quasi-random arrangement. Coordinations are Hoppe's effective ones, with their weighted bond lengths. The dopants' and vacancies' sites aren't searched again in the reversed state, so it can differ in energy. Uniform reversal is a climbing elastic band on which the columns of atoms along c are held in step. The atoms are otherwise free. A barrier is its top over the starting state. That top wasn't tested for a second unstable direction, so a lower way may lie beside it. The polarisation is half the charge that a reversal moves along c, by Berry phases. Those phases, and the images' and the reversed state's energies, are at (¼, ¼, ¼). The steepest slope is the field along c at which the band's own path would run downhill throughout. Nothing is relaxed in a field, so it only estimates the intrinsic coercive field. Real films switch by nuclei and moving walls, at lower fields. The free path holds no atoms, and its barrier depends on the cell's size. It was searched with PET-MAD, on which its way between the saddles rests. The other methods have only the saddle that is highest in the main one.", "known_errors": ["The checks against measurements give mean differences, for r²SCAN+rVV10 unless another method is named. Our marks were set beforehand. A value's is in brackets, and changes between compositions or stresses have to be within 50% of their size, with 80% going the right way.", "The polarisation, against the remanent one of AlScN, AlBN, AlYN, AlGdN, GaScN and ZnMgO films: 7% off on 15 values (mark 10%); the changes are 37% off; 6 of 6 go the right way. This met our marks.", "The steepest slope of a uniform reversal's energy against its polarisation, in stress-free cells, against alloy films' coercive fields: 4.0 times as large on 9 values (mark 50%). This missed our marks. In clamped AlScN it's 6 times. Films switch by nuclei and moving walls.", "That slope's relative changes, against those of coercive fields: the changes are 39% off; 12 of 14 go the right way. This met our marks.", "Barriers have no measured values. Other dopants weren't checked, nor the effects of vacancies.", "VASP's r²SCAN+rVV10 differs by 1% on 6 barriers (of 228 meV per formula unit on average).", "In undoped crystals, on 24 barriers (of 409 meV per formula unit on average), the differences from the RPA are 3% for r²SCAN+rVV10, 4% for r²SCAN, 8% for PBEsol, 4% for LDA and 2% for HSE06.", "The free path is searched twice, the second time harder, and the lower sound one is kept. ", "Our DFT code warns that the Berry phases' mesh is coarse, but 2×2×4 k-points changed 7 polarisations by 0.2% at most.", "Another quasi-random arrangement of the dopants changed 12 uniform barriers by 4% on average, and 19 meV per formula unit at most."], "starting_state": {"r²SCAN+rVV10": {"a_A": 3.354, "c_A": 5.044, "c_over_a": 1.504, "mean_u": 0.399, "least_and_most_buckling_of_a_column_A": [0.4, 0.54], "volume_per_cation_site_A3": 24.57, "by_element": {"Zn": {"coordination": 4.0, "bond_A": 1.99, "bader_charge_e": 1.29}, "Cd": {"coordination": 4.0, "bond_A": 2.192, "bader_charge_e": 1.22}, "O": {"coordination": 3.9, "bond_A": 1.999, "bader_charge_e": -1.28}}, "mean_stress_in_the_plane_GPa": 5.6}, "gap_eV": {"r²SCAN+rVV10": 1.07, "HSE06": 2.37}}, "uniform_reversal": {"by the layered hexagonal structure": {"motion": "Each buckled layer flattens, and buckles the other way.", "barrier_meV_per_formula_unit": {"r²SCAN+rVV10": 105.9, "r²SCAN": 112.0, "PBEsol": 114.7, "LDA": 120.9, "HSE06": 145.5}, "polarisation_uC_per_cm2": {"r²SCAN+rVV10": 69.5, "r²SCAN": 69.8, "PBEsol": 70.9, "LDA": 72.5}, "steepest_slope_as_a_field_there_and_back_MV_per_cm": {"r²SCAN+rVV10": [14.7, 14.7], "r²SCAN": [15.2, 15.1], "PBEsol": [15.2, 15.2], "LDA": [16.4, 16.4]}, "reversed_state's_energy_meV_per_formula_unit": {"r²SCAN+rVV10": 0.0, "r²SCAN": 0.0, "PBEsol": 0.0, "LDA": 0.0}, "r²SCAN+rVV10": {"anions'_mean_travel_against_the_cations_A": 1.019, "effective_charge_of_an_anion_over_that_travel_e": -2.09, "images": {"charge_switched_uC_per_cm2": [0.0, 6.0, 14.0, 24.6, 38.2, 53.6, 69.5, 85.6, 101.0, 114.5, 125.1, 133.1, 139.1], "energy_meV_per_formula_unit": [0.0, 5.7, 22.0, 45.9, 73.9, 97.3, 106.2, 97.2, 73.8, 45.9, 22.0, 5.7, 0.0], "largest_force_left_eV_per_A": 0.03}}, "top": {"r²SCAN+rVV10": {"a_A": 3.354, "c_A": 4.651, "c_over_a": 1.387, "mean_u": 0.5, "least_and_most_buckling_of_a_column_A": [0.0, 0.0], "volume_per_cation_site_A3": 22.66, "by_element": {"Zn": {"coordination": 3.7, "bond_A": 1.958, "bader_charge_e": 1.31}, "Cd": {"coordination": 4.4, "bond_A": 2.177, "bader_charge_e": 1.23}, "O": {"coordination": 3.7, "bond_A": 1.969, "bader_charge_e": -1.3}}, "mean_stress_in_the_plane_GPa": -7.8}, "gap_eV": {"r²SCAN+rVV10": 1.28, "HSE06": 2.63}}}}, "lowest_free_path_found": {"search": "PET-MAD relaxed 10 paths, towards 1 reversed state. The one that was kept, by its r²SCAN+rVV10 top, began as the route by the layered hexagonal structure, taken by single columns. It has 18 high summits in PET-MAD, of which r²SCAN+rVV10 refined 2.", "barrier_meV_per_formula_unit": {"r²SCAN+rVV10": 48.0, "r²SCAN": 45.2, "PBEsol": 44.3, "LDA": 49.3, "HSE06": 46.9}, "r²SCAN+rVV10": {"barrier_eV_per_cell": 2.3, "barrier_over_the_lowest_uniform_one": 0.45, "columns_at_the_top": {"under a fifth of the way": 8, "on their way": 1, "over four fifths of the way": 15}}, "top": {"r²SCAN+rVV10": {"a_A": 3.354, "c_A": 5.048, "c_over_a": 1.505, "mean_u": 0.5308, "least_and_most_buckling_of_a_column_A": [-0.54, 0.53], "volume_per_cation_site_A3": 24.6, "by_element": {"Zn": {"coordination": 3.9, "bond_A": 1.981, "bader_charge_e": 1.29}, "Cd": {"coordination": 4.1, "bond_A": 2.193, "bader_charge_e": 1.23}, "O": {"coordination": 3.8, "bond_A": 1.989, "bader_charge_e": -1.29}}, "mean_stress_in_the_plane_GPa": 3.5}, "gap_eV": {"r²SCAN+rVV10": 1.08, "HSE06": 2.39}}}, "changes": {"from": "ZnO with Cd on 8.33% of the cation sites, as a (0001) film at 0% biaxial strain", "the barrier to uniform reversal by the layered hexagonal structure, in meV per formula unit": {"r²SCAN+rVV10": -139.6, "r²SCAN": -131.0, "PBEsol": -126.7, "LDA": -141.7, "HSE06": -134.2, "methods_agree_on_the_sign": "yes"}, "the barrier on the lowest free path found, in meV per formula unit": {"r²SCAN+rVV10": -16.9, "r²SCAN": -14.0, "PBEsol": -12.9, "LDA": -15.4, "HSE06": -9.1, "methods_agree_on_the_sign": "yes"}, "the polarisation that reverses by the layered hexagonal structure, in μC/cm²": {"r²SCAN+rVV10": -13.8, "r²SCAN": -13.0, "PBEsol": -12.7, "LDA": -13.6, "methods_agree_on_the_sign": "yes"}}, "r²SCAN+rVV10_structure_at_the_top_by_the_layered_hexagonal_structure": {"cell_A": [[10.063, 0.0, 0.0], [0.0, 11.62, 0.0], [0.0, 0.0, 9.302]], "fractional_positions": {"Zn": "0.0003 0.0011 0.9752; 0.1663 0.2507 0.9755; 0.0018 0.1674 0.2221; 0.1646 0.4170 0.2221; 0.9946 0.0025 0.4743; 0.1611 0.2492 0.4737; 0.9999 0.1674 0.7274; 0.1610 0.4149 0.7270; 0.9994 0.4997 0.9739; 0.1651 0.7500 0.9746; 0.0028 0.6647 0.2224; 0.1639 0.9152 0.2221; 0.9937 0.5009 0.4757; 0.1599 0.7486 0.4752; 0.9993 0.6654 0.7277; 0.1621 0.9162 0.7272; 0.3318 0.9994 0.9747; 0.5002 0.2465 0.9757; 0.3309 0.1683 0.2211; 0.4986 0.4114 0.2219; 0.5057 0.2452 0.4729; 0.3289 0.1637 0.7281; 0.3318 0.5013 0.9748; 0.4987 0.7520 0.9736; 0.3297 0.6677 0.2216; 0.4999 0.9223 0.2217; 0.5043 0.7506 0.4765; 0.3310 0.6742 0.7286; 0.5020 0.9175 0.7282; 0.6678 0.9996 0.9741; 0.8338 0.2492 0.9757; 0.6680 0.1663 0.2218; 0.8374 0.4119 0.2222; 0.6732 0.0010 0.4756; 0.8338 0.2494 0.4735; 0.6718 0.1621 0.7273; 0.8369 0.4141 0.7270; 0.6686 0.4991 0.9742; 0.8356 0.7517 0.9739; 0.8357 0.9219 0.2230; 0.6742 0.5004 0.4747; 0.8360 0.7518 0.4767; 0.6692 0.6716 0.7273; 0.8361 0.9171 0.7270", "Cd": "0.3322 0.9991 0.4746; 0.5008 0.4141 0.7246; 0.3323 0.5013 0.4751; 0.6673 0.6673 0.2242", "O": "0.0017 0.0032 0.2210; 0.1658 0.2510 0.2214; 0.9982 0.1657 0.4769; 0.1502 0.4115 0.4713; 0.9997 0.0023 0.7285; 0.1662 0.2501 0.7278; 0.0001 0.1674 0.9726; 0.1659 0.4166 0.9780; 0.9988 0.5002 0.2213; 0.1653 0.7498 0.2215; 0.9976 0.6640 0.4770; 0.1492 0.9111 0.4730; 0.9991 0.5003 0.7282; 0.1626 0.7516 0.7284; 0.9992 0.6658 0.9730; 0.1653 0.9163 0.9764; 0.3304 0.0014 0.2183; 0.4997 0.2453 0.2208; 0.3323 0.1821 0.4742; 0.5160 0.4100 0.4676; 0.3310 0.9966 0.7311; 0.5010 0.2317 0.7275; 0.3316 0.1664 0.9750; 0.4991 0.4153 0.9791; 0.3335 0.5004 0.2186; 0.4859 0.7592 0.2210; 0.3328 0.6836 0.4767; 0.5164 0.9129 0.4778; 0.3180 0.5084 0.7316; 0.5006 0.7507 0.7291; 0.3327 0.6679 0.9738; 0.5002 0.9186 0.9720; 0.6676 0.0002 0.2210; 0.8352 0.2467 0.2254; 0.6704 0.1646 0.4722; 0.8340 0.4136 0.4744; 0.6696 0.9975 0.7288; 0.8333 0.2492 0.7239; 0.6685 0.1663 0.9769; 0.8346 0.4146 0.9748; 0.6683 0.4852 0.2192; 0.8490 0.7589 0.2264; 0.6692 0.6658 0.4812; 0.8341 0.9161 0.4755; 0.6817 0.5075 0.7294; 0.8364 0.7523 0.7241; 0.6674 0.6681 0.9700; 0.8343 0.9172 0.9744"}}, "run_times": ["one route's r²SCAN+rVV10 relaxations and elastic bands in our DFT code, with starts and steps from PET-MAD (96 atoms): 645 s on 8 vCPUs (AMD EPYC 9755).", "a search for paths with PET-MAD, and its r²SCAN+rVV10 saddles in our DFT code, 2 runs (96 atoms): 2,049 to 5,316 s each on 16 vCPUs (AMD EPYC 9755, Intel Xeon 6975P-C).", "r²SCAN+rVV10 single points in our DFT code, with a search for lower electronic states and Bader charges (96 atoms): 529 s on 8 vCPUs (AMD EPYC 9755).", "the phases, bands and saddle relaxed again in r²SCAN, in our DFT code, with steps from PET-MAD (96 atoms): 488 s on 8 vCPUs (AMD EPYC 9755).", "r²SCAN single points in our DFT code, with a search for lower electronic states (96 atoms): 92 s on 8 vCPUs (AMD EPYC 9755).", "the phases, bands and saddle relaxed again in PBEsol, in our DFT code, with steps from PET-MAD (96 atoms): 436 s on 8 vCPUs (AMD EPYC 9755).", "PBEsol single points in our DFT code, with a search for lower electronic states (96 atoms): 346 s on 8 vCPUs (AMD EPYC 9755).", "the phases, bands and saddle relaxed again in LDA, in our DFT code, with steps from PET-MAD (96 atoms): 354 s on 8 vCPUs (AMD EPYC 9755).", "LDA single points in our DFT code, with a search for lower electronic states (96 atoms): 247 s on 8 vCPUs (AMD EPYC 9755).", "HSE06 single points in our DFT code, with a search for lower electronic states (96 atoms): 29 s on one H100.", "r²SCAN+rVV10 single points in our DFT code, with a search for lower electronic states and Berry phases (96 atoms): 202 s on 8 vCPUs (AMD EPYC 9755).", "r²SCAN single points in our DFT code, with a search for lower electronic states and Berry phases (96 atoms): 198 s on 8 vCPUs (AMD EPYC 9755).", "PBEsol single points in our DFT code, with a search for lower electronic states and Berry phases (96 atoms): 225 s on 8 vCPUs (AMD EPYC 9755).", "LDA single points in our DFT code, with a search for lower electronic states and Berry phases (96 atoms): 142 s on 8 vCPUs (AMD EPYC 9755)."]}